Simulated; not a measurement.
{"fragment": "SiH2F", "formula": "SiH2F", "face": "Ir(211)", "about": "Part of a network of reactions for the thermal atomic layer deposition of Ir on itself. The slab was cut from the crystal at rev-vdW-DF2's lattice (a = 3.859 Å), and is 8.5 Å thick, with its lowest 50% of atoms held. It has (111) terraces three atoms wide, between (100) steps. In rev-vdW-DF2's tests of this slab with Cl, CO and an adatom, a finer k-mesh than the energies' moved an energy of adsorption by up to 0.008 eV (0.4%), a wider cell (where the site was the same) by 0.009 eV (0.5%), and more held layers by 0.02 eV (1.2%), where the percentages are of those energies' mean size.", "method": "Plane-wave PAW DFT. rev-vdW-DF2 made the structures and vibrations, from starts that learned potentials proposed, and r²SCAN+rVV10, optB88-vdW and RPBE are single points on those structures. optB88-vdW is close kin to rev-vdW-DF2, so their agreement shows little, and RPBE has no dispersion, so it binds large fragments too weakly. A star marks what is adsorbed. Each fragment is alone in its cell on a clean face, where a film that grows is crowded and rough. Energies are electronic, with no zero-point energy unless they say so. The slab is Ir72, with its lowest 36 atoms held, in a cell of 1.09 nm² by 25 Å, with a dipole correction. Its k-mesh is 2×2 shifted for structures and 3×3 shifted for energies, which are extrapolated from a Gaussian smearing of 0.2 eV. Each energy had a search for lower electronic states. rev-vdW-DF2's also tested for a magnet, and the other methods have spin only where it found one. Free molecules and solids were relaxed in rev-vdW-DF2 too, in cells and meshes of their own, and each method has one cutoff for them and the slab. Atoms count as bonded within 1.22 times the sum of their covalent radii plus 0.1 Å, and hollows of different stacking aren't told apart. Wavenumbers are with the slab held still, so by the reduced mass the stretch of a bond to one of its atoms is too low, by up to about half where that atom is much the lighter.", "search": "The learned potential PET-MAD relaxed 40 starts, which were made by docking it at random sites. It then tried 16 changes to the lowest. Another learned potential relaxed 96 more starts. DFT relaxed 4 of the proposed structures.", "known_errors": ["Against 9 binding energies of H, O and small molecules on Ru, Rh and Ir, derived from measurements, the mean absolute error was 0.33 eV (29% of the mean size) in rev-vdW-DF2, 0.49 (43%) in r²SCAN+rVV10, 0.33 (29%) in optB88-vdW and 0.29 (25%) in RPBE. In rev-vdW-DF2, all of them were too strong. RPBE's error is mostly that of NH₃ and two alkanes, which it binds too weakly or not at all. In rev-vdW-DF2, 7 differences between them of over 0.2 eV (0.61 on average) were 25% off, and 100% had the right sign. So rev-vdW-DF2 missed our pass mark (0.2 eV and 25%, with differences under 50% off and 85% right in sign). Trends between faces are barely tested. No measured case had a halogen, a precursor or a large ligand, or was on Mo or a compound.", "A random 75 early fragments were searched again, about three times as hard and from another seed. In rev-vdW-DF2 that found a state over 0.1 eV lower (3% of a mean formation energy) in 6 of them, by at most 0.8 eV. The larger ones among them had had about 50 to 65 starts on PET-MAD, where later ones have 112."], "first_starts_that_became_something_else_on_PET-MAD": {"SiHF* + H*": 23, "SiF* + 2 H*": 13}, "formation_energy_eV": {"reaction": "HF(g) + SiH4(g) → SiH2F* + 1.5 H2(g)", "rev-vdW-DF2": -2.52, "r²SCAN+rVV10": -2.82, "optB88-vdW": -2.57, "RPBE": -1.91, "range": "0.91 eV, 37% of their mean size (0.30 eV without RPBE)", "signs": "agree"}, "in_rev-vdW-DF2": {"bonded": "Si to 1 Ir", "bonds_to_the_slab_Å": {"Si2–Ir(s)": [2.34]}, "own_bonds_Å": {"F1–Si2": 1.69, "Si2–H3": 1.5, "Si2–H4": 1.49}, "bader_charge_e": 0.4, "bader_charges_e": {"F1": -0.83, "Si2": 2.5, "H3": -0.63, "H4": -0.64}, "work_function_eV": {"clean": 5.53, "with_it": 5.54}, "d_band_centre_of_the_bonded_atoms_when_clean_eV": -1.9, "largest_move_of_a_slab_atom_Å": 0.04, "wavenumbers_cm-1": "38 74 86 165 329 446 656 681 804 903 2126 2146", "poses_and_their_eV_above_it_on_the_structures_mesh": [["Si to 1 Ir", 0.0], ["Si to 1 Ir", 0.03]], "structure_Å": "F1 0.00 0.00 2.36; Si2 -1.16 1.21 2.16; H3 -2.12 0.93 3.27; H4 -0.39 2.46 2.44; Ir(s) -2.12 1.03 0.03"}, "doubts": ["Some of these results are doubtful; see the notes after them."], "notes_on_the_results": {"doubts": ["It has a pose 0.61 eV lower in rev-vdW-DF2 that counts as broken, though its Si–H distance is only 2.14 Å, so its energy depends on where a bond is taken to end.", "In DFT 1 of its 4 starts didn't stay whole, and the lowest of those became SiHF* + H*, so this minimum may be a high and short-lived one, whose energy is no guide to how strongly the face binds it."]}, "run_times": ["a search for a fragment's poses with the learned potential PET-MAD (76 atoms): 305 s on 16 vCPUs (Intel Xeon).", "relaxations with a learned potential, and not DFT (76 atoms): 19 s on one shared H100.", "rev-vdW-DF2 relaxation of a slab, 5 runs (72 to 76 atoms): 37 to 348 s each on 16 vCPUs (AMD EPYC, Intel Xeon).", "rev-vdW-DF2 single point on a slab, with a search for lower electronic states, 3 runs (72 to 76 atoms): 23 to 457 s each on 16 vCPUs (AMD EPYC).", "r²SCAN+rVV10 single point on a slab, with a search for lower electronic states, 2 runs (72 to 76 atoms): 120 to 188 s each on 16 vCPUs (AMD EPYC).", "optB88-vdW single point on a slab, with a search for lower electronic states, 2 runs (72 to 76 atoms): 48 to 123 s each on 16 vCPUs (AMD EPYC, Intel Xeon).", "RPBE single point on a slab, with a search for lower electronic states, 2 runs (72 to 76 atoms): 37 to 52 s each on 16 vCPUs (AMD EPYC).", "rev-vdW-DF2 force constants of an adsorbate by finite differences in the DFT code (76 atoms): 398 s on 16 vCPUs (AMD EPYC)."]}